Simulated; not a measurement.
{"formula": "KPbMnCl5", "space_group": "C2/c", "property": "magnetic ordering temperature, exchange couplings and magnons", "method": {"name": "r²SCAN+U+rVV10 (U = 1.7 eV on Mn) fit to collinear orders' energies, with a classical Monte Carlo", "program": "The DFT code and UppASD 6.0.2", "known_error": "On oxides and fluorides with a U it was mostly too low, and came within a quarter of the measured ordering temperature for 7 of 9 in our first test but only 1 of 11 in a second, where it gave 0.1 to 2 times the measured one, and it was far too high for a ferromagnetic iodide."}, "notes": ["These values belong to the calculated collinear order, which may well not be the real one, and another order would have others.", "The couplings are from the energies of collinear orders, with the relaxed crystal held. 15 runs were made, in cells of up to 32 atoms. The k-meshes have 12 to 27 points.", "The model leaves out anisotropy, which can hold a collinear order against a small gain.", "The Curie–Weiss temperature is much rougher than an ordering temperature, and can have the wrong sign where couplings compete.", "A coupling's neighbours are the number of such pairs that an atom of its first site has, on average.", "With the same couplings, quantum spins S would have mean-field and Curie–Weiss temperatures (S + 1)/S times as large as these classical ones.", "With a U the couplings and magnons may still be too strong. Classical spins order too low, which can hide that in the temperature.", "The values leave out spin–orbit coupling.", "The remaining notes are on the crystal's structure and ground state.", "In our tests on five chlorides and bromides, the gap in r²SCAN with a U was up to 1.5 eV too narrow.", "With spin–orbit coupling a gap in r²SCAN+U+rVV10 is usually too narrow, so it needn't be nearer the real one than the gap without.", "r²SCAN+U+rVV10 can choose the wrong magnetic order, or give one to a crystal that really has none."], "caution": "Some of these results are doubtful; see the notes after them.", "values": {"neel_temperature_K": null, "mean_field_temperature_K": null, "curie_weiss_temperature_K": -3.8, "model_keeps_the_order": false, "magnon_bandwidth_meV": null, "mean_spins_with_what_they_induce_μB": {"Mn": 5.0}, "chief_couplings": [{"pair": "Mn–Mn", "distance_Å": 5.46, "neighbours": 2, "spins": "opposed", "J_meV": -0.08}, {"pair": "Mn–Mn", "distance_Å": 6.63, "neighbours": 2, "spins": "opposed", "J_meV": 0.01}, {"pair": "Mn–Mn", "distance_Å": 7.59, "neighbours": 4, "spins": "parallel", "J_meV": -0.05}, {"pair": "Mn–Mn", "distance_Å": 7.92, "neighbours": 2, "spins": "opposed", "J_meV": -0.01}, {"pair": "Mn–Mn", "distance_Å": 8.91, "neighbours": 2, "spins": "parallel", "J_meV": -0.01}, {"pair": "Mn–Mn", "distance_Å": 9.19, "neighbours": 2, "spins": "opposed", "J_meV": -0.3}]}, "structure": {"cell": {"a": 8.909, "b": 12.293, "c": 9.737, "beta": 112.25}, "sites": [["K", "4e", 0, 0.3575, 0.25], ["Pb", "4a", 0, 0, 0], ["Mn", "4e", 0, 0.6831, 0.25], ["Cl", "4e", 0, 0.1102, 0.25], ["Cl", "8f", 0.1368, 0.2064, 0.6364], ["Cl", "8f", 0.1657, 0.4327, 0.9455]], "relaxed_in": "r²SCAN+U+rVV10 (U = 1.7 eV on Mn)", "starting_structure": "a calculated one from the Alexandria database"}, "ground_state": {"method": "r²SCAN+U+rVV10", "program": "dft", "energy_above_hull_meV_per_atom": 87, "magnetic_order": "antiferromagnetic"}, "notes_on_the_results": {"notes": ["They are fitted to E = −Σ J e·e over pairs of unit vectors, so a positive J favours parallel spins. There are 6 couplings, out to 9.2 Å, which take in those of longer bonds. The fit misses the energies by 0.00 meV per spin, where those energies span 0.80 meV per spin.", "All of one atom's couplings add up to: Mn +0.56 meV. In such a sum each counts as positive where it favours this order. In the model, parallel spins lie 0.77 meV per spin above this order, with the structure held.", "Cooled in UppASD, the model ends in a spiral or canted state, 0.04 meV per spin below this order. That gain is 11.4% of the cooled state's energy. In that state the Mn–Mn pairs at 5.46 Å that are opposed in this order have a mean cosine of −0.18, and the Mn–Mn pairs at 7.59 Å that are parallel in this order have a mean cosine of −0.14.", "In a classical Monte Carlo (UppASD) the cooled state orders at 0.55 K, against 2.5 K in mean field. Since that state isn't the collinear order that was calculated, neither of its temperatures is given as a value. In one direction its order has next to no stiffness, since its layers or chains are hardly coupled or since couplings cancel, and a lone layer or chain of such spins never quite orders. So the Monte Carlo's figure is only an estimate: the temperature at which the order spreads across the finite sample that was simulated, or across one of its layers. Whether and where the real crystal orders would depend on its anisotropy and on quantum fluctuations, which are left out."]}, "run_times": {"this_property": ["r²SCAN+U+rVV10 single point, 15 runs (spin-polarised): from 8 s (16 atoms, 3×3×3 k-mesh) to 27 s (32 atoms, 12 k-points) on 16 vCPUs (Intel Xeon), summing to 4.4 min.", "UppASD, classical Heisenberg Monte Carlo temperature scan with the model's ground state (2 spins and 14 couplings per cell, supercells of some thousands of spins): 37 s on 16 vCPUs (Intel Xeon).", "Together these used 80 vCPU-minutes."]}}